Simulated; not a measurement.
{"formula": "Ag(O2)2F", "space_group": "C2/m", "property": "band gap", "method": {"name": "HSE06, without phonons or spin–orbit coupling", "program": "dft", "known_error": "We have no test on such magnets, and in our tests on 44 magnetic insulators of 3d metals HSE06 missed the measured gap by 0.7 eV on average."}, "notes": ["HSE06's band edges were sought on its k-mesh, at points where the ground state's bands lie at or near their edges, and where its own levels pointed to a narrower gap. So a place that symmetry doesn't fix is usually taken from those bands, and is only rough.", "Coordinates of k are in the reciprocal axes of the conventional cell.", "The remaining notes are on the crystal's structure and ground state.", "r²SCAN+rVV10 can choose the wrong magnetic order, or give one to a crystal that really has none."], "values": {"band_gap_eV": 2.49, "gap_type": "direct", "valence_top_at": "near k = (0.66, 0, −0.5)", "conduction_bottom_at": "near k = (0.66, 0, −0.5)", "least_direct_gap_eV": 2.49, "sizes_of_the_largest_moments_within_atomic_spheres_μB": {"O": 0.55}}, "structure": {"cell": {"a": 4.911, "b": 8.453, "c": 4.125, "beta": 104.34}, "sites": [["Ag", "2a", 0, 0, 0], ["O", "8j", 0.027, 0.3312, 0.6513], ["F", "2c", 0, 0, 0.5]], "relaxed_in": "r²SCAN+rVV10", "starting_structure": "a calculated one from the Alexandria database"}, "ground_state": {"method": "r²SCAN+rVV10", "program": "dft", "energy_above_hull_meV_per_atom": 67, "band_gap_eV": 1.16, "magnetic_order": "antiferromagnetic"}, "notes_on_the_results": {"notes": ["The remaining notes are on the crystal's structure and ground state.", "The crystal's relaxation began in space group P-1 with 6 atoms in the primitive cell, and ended within 0.03 Å of the higher symmetry of space group C2/m."]}, "run_times": {"this_property": ["HSE06 single point with band energies (6 atoms, 100 k-points, bands at 7 k-points, spin-polarised): 23 s on 16 vCPUs (AMD EPYC)."]}}